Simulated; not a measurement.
{"formula": "Mn3Ir", "space_group": "P4/mmm", "property": "electric field gradients and quadrupole couplings", "method": {"name": "r²SCAN", "program": "dft", "known_error": "These runs use the DFT code's usual PAW data, as the ground state did."}, "notes": ["The gradients are for atoms at rest. Vzz is the tensor's principal value of largest size. A coupling is the size of eQVzz/h, for the isotope's tabulated quadrupole moment Q (Stone, IAEA, INDC(NDS)-0833, 2021). A site's number counts its element's sites in the structure's order.", "Spin–orbit coupling is left out, which can move the gradients at and beside Ir. In our tests it moved some heavy elements' by next to nothing, and Bi's in Bi₂Se₃ by over half.", "The gradients are those of the magnetic state, whose order, uneven filling of the orbitals or slight distortion can give a site a gradient or an asymmetry that the structure's symmetry forbids. Where it makes a site's atoms differ, the largest is given. An NQR line leaves out the hyperfine field of that order, which would split it.", "The remaining notes are on the crystal's structure and ground state.", "r²SCAN can give a metal moments that are too large, or that the real one lacks, and can choose the wrong order.", "r²SCAN's large moments on Mn made several metals' volumes over 5% too large in our tests."], "caution": "Some of these results are doubtful; see the notes after them.", "values": {"sites": {"Mn1": {"Vzz_1e21_V_per_m2": 0.69, "asymmetry": 0.0, "isotope": "55Mn", "quadrupole_coupling_size_MHz": 5.53, "highest_NQR_line_MHz": 1.66}, "Mn2": {"Vzz_1e21_V_per_m2": -0.67, "asymmetry": 0.0, "isotope": "55Mn", "quadrupole_coupling_size_MHz": 5.33, "highest_NQR_line_MHz": 1.6}, "Ir": {"Vzz_1e21_V_per_m2": 0.82, "asymmetry": 0.0, "Vzz_axis": "along c (towards a neighbouring Mn)", "isotope": "191Ir", "quadrupole_coupling_size_MHz": 16.2, "highest_NQR_line_MHz": 8.08}}}, "structure": {"cell": {"a": 3.131, "c": 5.803}, "sites": [["Mn", "1a", 0, 0, 0], ["Mn", "2h", 0.5, 0.5, 0.2483], ["Ir", "1b", 0, 0, 0.5]], "relaxed_in": "r²SCAN", "starting_structure": "a calculated one from the Alexandria database"}, "ground_state": {"method": "r²SCAN", "program": "dft", "energy_above_hull_meV_per_atom": 94, "magnetic_order": "ferrimagnetic", "kind_of_order_is_decided_in_this_method": false}, "notes_on_the_results": {"notes": ["By Löwdin's projections in the DFT code, Ir's d orbitals hold 8.24 electrons, and dxy + dx²−y² − (dxz + dyz)/2 − dz² is −0.02, with z along the axis of Vzz. These counts move charge from anions to cations, so they compare only between sites with like neighbours, and to about 0.03 electron. A positive imbalance makes Vzz more positive, but uneven p orbitals, which aren't counted, often outweigh it.", "The gradient at Ir is less sure than the known error says.", "At Mn1 and Mn2, a coarser mesh of k-points may change the gradient by up to a quarter, or by 0.04 × 10²¹ V/m² where it is small.", "The remaining notes are on the crystal's structure and ground state.", "The crystal's relaxation moved far from the starting structure.", "The crystal's relaxation began in space group Pmmm with 4 atoms in the primitive cell, and ended within 0.03 Å of the higher symmetry of space group P4/mmm.", "The crystal lies 94 meV per atom above another structure of this formula, one built by analogy with a form of Re₃Ir, in space group Pm-3m.", "The magnetic order is undecided, since the lowest states are too close to rank with confidence."]}, "run_times": {"this_property": ["r²SCAN single point with electric field gradients (4 atoms, 17,500 k-points, spin-polarised): 83 s on 16 vCPUs (Intel Xeon).", "r²SCAN single point with electric field gradients on a coarser k-mesh as a check (4 atoms, 6,760 k-points, spin-polarised): 81 s on 4 vCPUs (Intel Xeon).", "r²SCAN single point (4 atoms, 3,600 k-points, spin-polarised): 73 s on 4 vCPUs (AMD EPYC).", "Together these used 32 vCPU-minutes."]}}